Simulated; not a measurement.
{"material": "amorphous Ta₂O₅", "defect": "interstitial Zn", "method": "These results are calculated by density functional theory, in the hybrid HSE06 unless a key names another functional. The film is modelled by 6 periodic cells, with no surface, which were chosen from 8 for a low energy and a wide gap. First the learned potential PET-MAD-S 1.6 quenched them from the melt at about 70 K/ps, with springs to keep hot anions from pairing. r²SCAN then aged each by keeping whichever of over 100 local disturbances lowered it, and r²SCAN+rVV10 relaxed it to zero stress. Plain r²SCAN then relaxed its atoms once more. Each site is a random hollow of a cell. The film only relaxes about the defect, and isn't melted or annealed with it, so an impurity that was there during growth may be bonded otherwise. The search can move the defect by a bond or more, and to another place at each charge. Our plane-wave PAW DFT code relaxed each charge at fixed volume and spin, first in r²SCAN (500 eV) from distorted starts and from the neighbouring charges' structures, and then in HSE06 (450 eV) from the best of those, at Γ. Spin–orbit coupling and zero-point motion are left out. Charged cells have Kumagai and Oba's correction, and vertical levels that of Gake et al., both in our own code, with the film's dielectric constants from perturbation theory in r²SCAN, at Γ in one to three of its cells.", "known_error": "In our tests, mostly on vacancies, H and main-group guests in oxides and nitrides, a site's thermodynamic level in HSE06 moved by 0.05 eV in VASP at the same structures (root mean square), by 0.2 in a cell four times as large, and by 0.2 with 60% more starts, which moved a mean of six sites by 0.1. Most hardly moved, and a few by 1 eV or more. Those starts moved HSE06's vertical levels by 0.4 eV, and formation energies in both HSE06 and r²SCAN by 0.2, apart from two sites in Si₃N₄. Where we compared them, HSE06's gaps of such cells lay from about 1.5 eV under measured ones (SiO₂ and AlN) to about 1 over (Nb₂O₅), so whether a level near an edge is in a real film's gap isn't settled.", "check_against_measurements": "In HSE06, eleven vertical levels in amorphous oxides were 0.9 eV from measured absorption, photoemission and detrapping energies (root mean square), which misses our bar of 0.6, though an absorption also has the attraction that these leave out. The error in a change was 1.2 eV, against 2.1 for predicting none. HSE06's thermodynamic levels in two silicate glasses failed against redox potentials in melts: under 80% of pairs were in order, and changes were worse than predicting none. A melt compensates each charge and these cells don't, and the errors follow the defect's charge, by about 1 eV for each unit.", "definitions": "A level is the Fermi level at which two relaxed charges are equal in energy, whatever barrier lies between them. A vertical level keeps the atoms of its first charge, and has no attraction between electron and hole. Each method's edges are its own highest filled and lowest empty levels of the same cell with nothing added. They can be tail states, and they and the film's own traps can lie on the miscoordinated atoms that a fast quench leaves. U is the level at which a charge gains an electron less that at which it loses one. It is given only at sites where every carrier is on or beside the defect, and the spin on the Zn changes in both steps with no bond between anions made or broken, so its mean needn't be the difference of the mean levels. A carrier counts as spread if under about half of it lies in a sphere of 15 atoms' volume. So small a cell can't hold a shallow, hydrogen-like state. A state with no unpaired electron is spin-restricted. Each method has its own state of each charge, which is the lowest that it found, except that one with a spread carrier has to be 0.7 eV lower to count, and one with a carrier trapped elsewhere 0.5 eV. Charges that weren't tried can be lower, as the film itself can trap further carriers. A bond is any contact within 0.45 Å of the covalent radii's sum that no third atom bridges at over 80°. Formation energies have the Fermi level at the method's own valence edge, and exchange atoms with hcp Zn. They leave out what the glass itself gained, where undoing the defect shows a gain. If the Zn held all the change, its formal valence would be the charge. An atom's spin or share is that in its Voronoi cell.", "charges_tried": ["+2", "+1", "0"], "site": "6 of 6", "place_angstrom": [1.65, 6.99, 0.59], "the_host_cells_atoms_by_number_of_bonds_in_r2scan": {"O": {"2": 54, "3": 21}, "Ta": {"4": 1, "5": 9, "6": 18, "7": 2}}, "structure_before_relaxing_made_from_the_r2scan_host": {"lattice_angstrom": [[11.771, -0.259, -0.158], [-0.258, 11.714, 0.072], [-0.147, 0.063, 10.835]], "positions_angstrom": {"O1": [6.88, 5.65, 2.78], "O2": [3.8, 0.93, 8.19], "O3": [10.75, 1.14, 3.87], "O4": [6.19, 8.53, 7.12], "O5": [8.62, 11.17, 3.33], "O6": [0.07, 5.25, 7.31], "O7": [11.25, 5.93, 4.68], "O8": [5.7, 2.17, 9.89], "O9": [7.59, 6.25, 7.73], "O10": [4.79, 5.9, 7.98], "O11": [0.36, 3.97, 9.86], "O12": [8.88, 4.71, 0.42], "O13": [8.34, 9.63, 6.53], "O14": [4.68, 4.22, 3.54], "O15": [10.03, 8.7, 3.91], "O16": [6.92, 3.32, 1.42], "O17": [3.72, 3.0, 0.75], "O18": [0.02, 7.33, 10.18], "O19": [7.99, 8.76, 2.0], "O20": [2.47, 4.02, 6.28], "O21": [2.38, 10.32, 9.46], "O22": [5.54, 10.63, 3.24], "O23": [1.29, 1.76, 7.26], "O24": [2.24, 11.01, 6.67], "O25": [1.93, 5.25, 3.95], "O26": [4.18, 1.75, 5.39], "O27": [5.2, 10.63, 8.81], "O28": [0.22, 9.36, 5.98], "O29": [8.71, 3.28, 3.51], "O30": [5.91, 9.42, 0.52], "O31": [2.63, 3.12, 8.89], "O32": [11.24, 0.87, 9.79], "O33": [4.19, 6.58, 5.5], "O34": [7.0, 7.18, 4.82], "O35": [10.67, 11.43, 1.7], "O36": [6.95, 1.12, 4.34], "O37": [3.32, 9.97, 1.47], "O38": [2.08, 2.46, 3.25], "O39": [4.24, 0.28, 0.14], "O40": [1.94, 1.11, 10.06], "O41": [7.75, 3.27, 7.35], "O42": [1.88, 0.48, 1.67], "O43": [-0.07, 3.37, 5.35], "O44": [5.27, 11.01, 6.23], "O45": [9.28, 1.61, 5.73], "O46": [8.77, 1.92, 9.84], "O47": [9.37, 9.86, 0.3], "O48": [9.12, 7.62, 10.1], "O49": [10.74, 8.2, 1.55], "O50": [4.25, 6.86, 3.08], "O51": [7.81, 0.35, 7.66], "O52": [9.7, 5.87, 2.59], "O53": [6.9, 6.97, 10.6], "O54": [10.74, 9.3, 8.57], "O55": [1.86, 6.74, 6.01], "O56": [1.03, 7.52, 3.08], "O57": [8.87, 1.57, 1.63], "O58": [0.51, 10.06, 0.28], "O59": [6.21, 4.84, 5.71], "O60": [0.43, 10.75, 3.52], "O61": [9.99, 5.4, 8.98], "O62": [2.64, 8.86, 4.65], "O63": [4.86, 3.24, 7.58], "O64": [4.79, 1.31, 2.74], "O65": [1.16, 0.84, 4.98], "O66": [9.68, 7.58, 6.49], "O67": [11.65, 2.16, 1.5], "O68": [6.76, 0.35, 0.83], "O69": [10.55, 11.29, 6.5], "O70": [6.91, 4.48, 9.39], "O71": [3.49, 8.67, 7.61], "O72": [2.02, 6.32, 8.67], "O73": [3.15, 11.3, 4.21], "O74": [10.78, 2.15, 7.67], "O75": [7.52, 9.66, 9.23], "Ta76": [7.51, 8.73, 10.9], "Ta77": [8.28, 4.61, 2.24], "Ta78": [7.33, 2.0, 0.21], "Ta79": [5.55, 5.86, 4.2], "Ta80": [9.51, 9.79, 2.37], "Ta81": [8.82, 1.89, 7.7], "Ta82": [6.67, 10.31, 7.66], "Ta83": [0.74, 2.27, 9.05], "Ta84": [7.74, 7.66, 6.42], "Ta85": [3.79, 2.84, 2.63], "Ta86": [1.61, 10.39, 4.97], "Ta87": [8.26, 5.8, 9.72], "Ta88": [5.14, 0.19, 4.53], "Ta89": [2.67, 7.04, 4.08], "Ta90": [10.46, 1.18, 0.57], "Ta91": [0.7, 1.01, 3.05], "Ta92": [11.39, 1.3, 5.82], "Ta93": [3.27, 2.45, 6.86], "Ta94": [0.82, 4.99, 5.5], "Ta95": [3.26, 6.86, 7.36], "Ta96": [0.15, 5.69, 9.08], "Ta97": [8.71, 1.35, 3.82], "Ta98": [3.45, 10.6, 8.03], "Ta99": [10.39, 9.36, 6.75], "Ta100": [3.81, 2.0, 9.96], "Ta101": [5.1, 10.8, 1.44], "Ta102": [10.8, 8.6, 10.43], "Ta103": [10.94, 7.14, 3.25], "Ta104": [6.14, 4.61, 7.6], "Ta105": [2.13, 10.98, 0.42], "Zn106": [1.65, 6.99, 0.59]}}, "gap_in_hse06_ev": 4.88, "gap_in_r2scan_ev": 3.79, "levels": [{"charges": "+2/+1", "above_valence_edge_in_hse06_ev": 4.69, "below_conduction_edge_in_hse06_ev": 0.19, "above_valence_edge_in_r2scan_ev": 3.91}, {"charges": "+1/0", "above_valence_edge_in_hse06_ev": 3.54, "below_conduction_edge_in_hse06_ev": 1.34, "above_valence_edge_in_r2scan_ev": 2.8}, {"charges": "+2/0", "above_valence_edge_in_hse06_ev": 4.11, "below_conduction_edge_in_hse06_ev": 0.76, "above_valence_edge_in_r2scan_ev": 3.36}], "vertical_levels": [{"from_charge": "+1", "to_charge": "+2", "above_valence_edge_in_hse06_ev": 3.12, "below_conduction_edge_in_hse06_ev": 1.76}, {"from_charge": "0", "to_charge": "+1", "above_valence_edge_in_hse06_ev": 1.47, "below_conduction_edge_in_hse06_ev": 3.41}], "u_by_charge_in_hse06_ev": {"+1": -1.15}, "states_in_hse06": [{"charge": "+2", "unpaired_electrons": 0, "lowest_of_the_charges_tried_at_fermi_levels": "below 4.11 eV", "formation_energy_in_r2scan_ev": -5.54, "correction_included_in_hse06_ev": 0.58, "bonds_of_the_added_Zn": "O at 1.93, O at 2.05, O at 2.08, O at 2.12 Å", "unpaired_electrons_tried_in_either_method": [0], "starts": {"HSE06": 1, "r²SCAN": 10}, "largest_force_ev_per_angstrom": 0.029, "relaxed_positions_of_atoms_that_moved_over_0.15_angstrom": {"O1": [6.63, 5.58, 2.93], "O3": [10.72, 1.42, 3.8], "O4": [6.21, 8.33, 7.47], "O5": [8.68, 11.31, 3.23], "O7": [11.45, 6.16, 4.61], "O8": [5.6, 2.21, 9.77], "O9": [7.72, 6.21, 8.15], "O10": [4.89, 5.79, 8.32], "O11": [0.47, 3.93, 9.73], "O12": [8.94, 4.59, 0.71], "O13": [8.23, 9.35, 6.72], "O14": [4.49, 4.37, 3.7], "O15": [9.6, 9.25, 4.43], "O16": [6.67, 3.38, 1.42], "O18": [0.06, 7.58, 9.82], "O19": [8.32, 8.72, 2.27], "O20": [2.52, 4.03, 6.06], "O21": [2.49, 10.05, 9.5], "O24": [2.09, 10.69, 6.63], "O25": [1.9, 5.75, 3.7], "O26": [4.06, 1.6, 5.45], "O28": [0.07, 9.23, 5.85], "O29": [8.36, 3.22, 3.65], "O30": [6.14, 9.39, 0.71], "O33": [4.31, 6.43, 5.81], "O34": [6.67, 7.52, 4.79], "O35": [10.62, 11.7, 1.58], "O36": [6.89, 0.9, 4.52], "O38": [2.04, 2.59, 3.11], "O41": [7.67, 3.11, 7.39], "O42": [1.78, 0.31, 1.74], "O43": [0.04, 3.59, 5.38], "O44": [4.88, 10.88, 6.3], "O47": [9.67, 9.68, 0.52], "O48": [9.29, 7.54, 10.33], "O49": [10.88, 8.2, 2.6], "O50": [4.34, 7.21, 3.18], "O51": [7.89, 0.16, 7.72], "O52": [9.18, 5.93, 3.14], "O53": [7.15, 6.82, 11.07], "O54": [10.49, 9.39, 8.29], "O55": [1.94, 6.69, 6.34], "O56": [2.2, 7.38, 1.14], "O57": [8.77, 1.77, 1.53], "O58": [0.54, 9.91, 0.21], "O59": [6.66, 5.44, 6.07], "O60": [-0.08, 10.88, 3.55], "O61": [10.13, 5.33, 9.28], "O62": [1.85, 8.79, 3.9], "O63": [4.96, 3.36, 7.31], "O64": [4.68, 1.43, 2.95], "O65": [1.12, 0.88, 4.84], "O66": [9.36, 7.29, 5.92], "O67": [11.65, 2.38, 1.45], "O68": [6.66, 0.52, 0.74], "O69": [10.56, 11.34, 6.28], "O70": [7.1, 4.29, 9.6], "O72": [2.14, 6.43, 8.96], "O73": [3.04, 11.06, 4.24], "O75": [7.71, 9.59, 9.57], "Ta76": [7.73, 8.6, 11.33], "Ta77": [8.03, 4.55, 2.4], "Ta78": [7.25, 2.21, 0.14], "Ta79": [5.38, 6.1, 4.32], "Ta80": [9.92, 9.98, 2.56], "Ta82": [6.82, 10.06, 8.07], "Ta84": [7.5, 7.36, 6.46], "Ta86": [1.36, 10.41, 4.86], "Ta87": [8.39, 5.73, 9.98], "Ta88": [5.01, 0.1, 4.59], "Ta89": [2.5, 7.35, 2.92], "Ta90": [10.38, 1.47, 0.52], "Ta91": [0.61, 1.22, 2.93], "Ta92": [11.41, 1.59, 5.69], "Ta94": [1.08, 5.29, 5.44], "Ta95": [3.45, 6.83, 7.49], "Ta98": [3.51, 10.64, 7.88], "Ta99": [10.17, 9.58, 6.32], "Ta102": [10.71, 8.82, 10.01], "Ta103": [10.1, 7.25, 4.04], "Ta104": [6.29, 4.63, 7.8], "Zn106": [2.2, 8.02, -0.67]}}, {"charge": "+1", "unpaired_electrons": 1, "carriers": "on or beside the defect", "formation_energy_in_r2scan_ev": -1.63, "correction_included_in_hse06_ev": 0.25, "bonds_of_the_added_Zn": "O at 1.77, O at 1.84, O at 2.20 Å", "atoms_with_most_spin": [{"atom": "Ta96", "spin": 0.43, "from_the_added_atom_angstrom": 2.7, "bonds": "O at 1.83, O at 1.89, O at 1.94, O at 2.00, O at 2.21 Å"}, {"atom": "Zn106", "spin": 0.17}], "other_minima": [{"uncorrected_energy_over_this_in_hse06_ev": -0.13, "unpaired_electrons": 1, "carriers": "some trapped elsewhere in the film"}, {"uncorrected_energy_over_this_in_hse06_ev": 0.34, "unpaired_electrons": 1}], "unpaired_electrons_tried_in_either_method": [1], "starts": {"HSE06": 3, "r²SCAN": 18}, "largest_force_ev_per_angstrom": 0.037, "relaxed_positions_of_atoms_that_moved_over_0.15_angstrom": {"O1": [6.65, 5.57, 2.91], "O3": [10.73, 1.37, 3.75], "O4": [6.2, 8.38, 7.42], "O5": [8.7, 11.27, 3.18], "O6": [0.27, 5.14, 7.33], "O7": [11.5, 6.14, 4.6], "O8": [5.57, 2.24, 9.8], "O9": [7.69, 6.24, 8.12], "O10": [4.9, 5.86, 8.27], "O11": [0.26, 3.77, 9.78], "O12": [8.96, 4.62, 0.69], "O13": [8.27, 9.35, 6.74], "O14": [4.54, 4.37, 3.73], "O15": [9.65, 9.22, 4.42], "O16": [6.72, 3.36, 1.4], "O18": [0.06, 7.41, 9.9], "O19": [8.35, 8.71, 2.24], "O20": [2.55, 4.02, 6.04], "O21": [2.46, 10.44, 9.36], "O22": [5.44, 10.74, 3.1], "O23": [1.29, 1.82, 7.12], "O24": [2.11, 10.81, 6.59], "O25": [2.01, 5.65, 3.82], "O26": [4.07, 1.61, 5.44], "O28": [0.12, 9.25, 5.85], "O29": [8.42, 3.21, 3.6], "O30": [6.19, 9.38, 0.68], "O33": [4.31, 6.5, 5.78], "O34": [6.76, 7.52, 4.77], "O35": [10.63, 11.66, 1.53], "O36": [6.92, 0.91, 4.43], "O37": [3.45, 9.89, 1.23], "O38": [2.04, 2.59, 3.09], "O42": [1.8, 0.27, 1.72], "O43": [0.02, 3.56, 5.31], "O44": [4.96, 10.94, 6.25], "O47": [9.74, 9.61, 0.49], "O48": [9.28, 7.52, 10.26], "O49": [10.91, 8.16, 2.6], "O50": [4.46, 7.22, 3.22], "O51": [7.88, 0.18, 7.67], "O52": [9.2, 5.92, 3.16], "O53": [7.13, 6.84, 11.06], "O54": [10.58, 9.29, 8.27], "O55": [1.92, 6.75, 6.33], "O56": [2.18, 7.33, 1.45], "O57": [8.82, 1.73, 1.49], "O58": [0.59, 9.84, 0.21], "O59": [6.66, 5.43, 6.04], "O60": [-0.06, 10.86, 3.53], "O61": [10.01, 5.23, 9.19], "O62": [1.95, 8.8, 4.06], "O63": [4.95, 3.39, 7.32], "O64": [4.71, 1.49, 2.93], "O65": [1.13, 0.88, 4.79], "O66": [9.41, 7.29, 5.94], "O67": [11.68, 2.32, 1.38], "O68": [6.71, 0.49, 0.68], "O69": [10.58, 11.33, 6.27], "O70": [7.06, 4.3, 9.58], "O72": [2.2, 6.28, 8.86], "O73": [3.06, 11.1, 4.19], "O75": [7.72, 9.62, 9.54], "Ta76": [7.77, 8.6, 11.29], "Ta77": [8.06, 4.55, 2.38], "Ta78": [7.26, 2.19, 0.1], "Ta79": [5.47, 6.06, 4.37], "Ta80": [9.96, 9.94, 2.53], "Ta82": [6.82, 10.09, 8.04], "Ta83": [0.69, 2.17, 8.94], "Ta84": [7.54, 7.4, 6.45], "Ta85": [3.79, 3.01, 2.67], "Ta86": [1.39, 10.46, 4.87], "Ta87": [8.36, 5.73, 9.96], "Ta89": [2.6, 7.29, 3.2], "Ta90": [10.41, 1.42, 0.44], "Ta91": [0.64, 1.19, 2.86], "Ta92": [11.41, 1.56, 5.64], "Ta94": [1.07, 5.23, 5.54], "Ta95": [3.43, 6.91, 7.46], "Ta98": [3.53, 10.71, 7.85], "Ta99": [10.22, 9.56, 6.32], "Ta101": [5.2, 10.8, 1.29], "Ta102": [10.8, 8.72, 10.0], "Ta103": [10.15, 7.22, 4.04], "Ta104": [6.27, 4.66, 7.79], "Zn106": [2.18, 6.73, -0.21]}}, {"charge": "0", "unpaired_electrons": 0, "carriers": "on or beside the defect", "lowest_of_the_charges_tried_at_fermi_levels": "above 4.11 eV", "formation_energy_in_r2scan_ev": 1.18, "bonds_of_the_added_Zn": "Ta at 3.28 Å", "other_minima": [{"uncorrected_energy_over_this_in_hse06_ev": 0.09, "unpaired_electrons": 0}], "unpaired_electrons_tried_in_either_method": [0, 2], "starts": {"HSE06": 2, "r²SCAN": 29}, "largest_force_ev_per_angstrom": 0.027, "relaxed_positions_of_atoms_that_moved_over_0.15_angstrom": {"O64": [4.77, 1.44, 2.84], "Zn106": [2.53, 5.86, 0.73]}}]}